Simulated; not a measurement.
{"formula": "Sm2Co3Ga9", "space_group": "Cmcm", "property": "electric field gradients and quadrupole couplings", "method": {"name": "r²SCAN", "program": "our DFT code", "known_error": "In our tests on 74 crystals, 83 quadrupole couplings of various elements lay typically 10% from the measured ones, and within 25% four times in five, though small ones can be far off."}, "notes": ["The gradients are for atoms at rest. Vzz is the tensor's principal value of largest size. A coupling is the size of eQVzz/h, for the isotope's tabulated quadrupole moment Q (Stone, IAEA, INDC(NDS)-0833, 2021). A site's number counts its element's sites in the structure's order.", "In our tests on five metals of lanthanides with 4f in the core, each relaxed in both codes, our DFT code's and VASP's gradients at atoms other than the lanthanide and Pt differed by up to a quarter, and small ones and their asymmetries by more.", "Any hyperfine field from the 4f moments of Sm is left out.", "The remaining notes are on the crystal's structure and ground state.", "Sm is calculated as trivalent, with its 4f electrons held in the core, so their moment and levels are left out. Its PAW file is pslibrary's, regenerated with an added f projector that was set by agreement with VASP.", "r²SCAN puts the magnetic metals Cr, Fe and Co too low in energy beside many of their compounds, so one that has been made can seem unstable, most of all where that element is among its competing phases."], "caution": "Some of these results are doubtful; see the notes after them.", "structure": {"cell": {"a": 12.665, "b": 7.347, "c": 9.468}, "sites": [["Sm", "8g", 0.1648, 0.1673, 0.25], ["Co", "4a", 0, 0, 0], ["Co", "8e", 0.3294, 0, 0], ["Ga", "4c", 0, 0.8752, 0.25], ["Ga", "8f", 0, 0.3364, 0.056], ["Ga", "8g", 0.105, 0.5594, 0.25], ["Ga", "16h", 0.1653, 0.1686, 0.5689]], "relaxed_in": "r²SCAN", "starting_structure": "a calculated one from the Materials Project"}, "values": {"sites": {"Sm": {"Vzz_1e21_V_per_m2": null}, "Co1": {"Vzz_1e21_V_per_m2": 2.67, "asymmetry": 0.32, "isotope": "59Co", "quadrupole_coupling_size_MHz": 27.2, "highest_NQR_line_MHz": 5.76}, "Co2": {"Vzz_1e21_V_per_m2": 2.57, "asymmetry": 0.21, "isotope": "59Co", "quadrupole_coupling_size_MHz": 26.1, "highest_NQR_line_MHz": 5.56}, "Ga1": {"Vzz_1e21_V_per_m2": 4.53, "asymmetry": 0.54, "Vzz_axis": "along a", "isotope": "69Ga", "quadrupole_coupling_size_MHz": 18.7, "highest_NQR_line_MHz": 9.8}, "Ga2": {"Vzz_1e21_V_per_m2": 10.6, "asymmetry": 0.03, "Vzz_axis": "at 68° to its shortest bond (to Co)", "isotope": "69Ga", "quadrupole_coupling_size_MHz": 43.7, "highest_NQR_line_MHz": 21.9}, "Ga3": {"Vzz_1e21_V_per_m2": 4.3, "asymmetry": 0.29, "Vzz_axis": "at 90° to its shortest bond (to Co)", "isotope": "69Ga", "quadrupole_coupling_size_MHz": 17.8, "highest_NQR_line_MHz": 9.0}, "Ga4": {"Vzz_1e21_V_per_m2": 6.36, "asymmetry": 0.09, "Vzz_axis": "at 60° to its shortest bond (to Co)", "isotope": "69Ga", "quadrupole_coupling_size_MHz": 26.3, "highest_NQR_line_MHz": 13.2}}}, "ground_state": {"method": "r²SCAN", "program": "our DFT code", "energy_above_hull_meV_per_atom": 8, "magnetic_order_without_4f_moments": "none"}, "notes_on_the_results": {"notes": ["In 10²¹ V/m², Vzz comes out as +0.17 (asymmetry 0.56) at Sm. That isn't given as a value, since the 4f electrons are frozen as a round shell, which leaves out their own gradient.", "By Löwdin's projections, Ga1's p orbital along the axis of Vzz holds 0.66 electrons, and the two across it 0.76 each on average; Ga2's p orbital along the axis of Vzz holds 0.57 electrons, and the two across it 0.80 each on average; Ga4's p orbital along the axis of Vzz holds 0.66 electrons, and the two across it 0.79 each on average. These counts move charge from anions to cations, so they compare only between sites with like neighbours, and to about 0.03 electron. In our tests such counts followed large changes of a gradient, but not always those of about 10%.", "At Co1 and Co2, a coarser mesh of k-points may change the gradient by up to a quarter, or by 0.04 × 10²¹ V/m² where it is small."]}, "run_times": {"this_property": ["Our DFT code, r²SCAN single point with electric field gradients, 2 runs (28 atoms): 29 s (240 k-points) and 30 s (144 k-points) on 16 vCPUs.", "Our DFT code, r²SCAN single point (28 atoms, 192 k-points): 81 s on 16 vCPUs (Intel Xeon).", "Together these used 37 vCPU-minutes."]}}